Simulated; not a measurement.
{"formula": "NaBiWMoO8", "space_group": "I-4", "property": "orbital make-up of the electronic states", "method": {"name": "r²SCAN, with Löwdin's projections of the states", "program": "our DFT code", "known_error": "In our tests on 61 crystals, our DFT code and VASP agreed within 0.05 eV on a centre and 1 point on a share nine times in ten, but another choice of orbitals often changes a share by 10 to 60% of itself, and typically moves a centre by 0.1 eV, or by 0.3 for an early metal's d and 0.7 for a metal's p."}, "notes": ["Our DFT code projects the states on free atoms' orbitals, made orthogonal by Löwdin's method, and our own script averages over energy, so counts and shares are approximate.", "A shell's centre is the mean energy of the middle 80% of its filled states, over all its element's atoms, and its marks are the means around their 10% and 90% points. Its count includes its share of the bonds, so a formally empty shell has one too.", "What a shell has below the lowest energy that is counted, as in the 2s bands of N, O and F, is left out, so its count can be short.", "Energies are from the valence-band top, and states are counted down to −12 eV, or −17 for Bi 6s. A shell may have gaps between its marks, so its centre is a mean and needn't be a level. Weight in a distant band can pull a mark far out, and the centre too.", "The shares of the highest filled and the lowest empty state are means over any states that are degenerate with them. Those within 0.3 eV can differ, since a flatter band nearby can outweigh that state.", "The rest of the states lies in shells that aren't named, such as most elements' outer s, or in no orbital, as between the atoms. Most metals' empty p shells aren't projected on, so their neighbours' counts and shares take in part of that weight.", "These states are calculated without spin–orbit coupling, which would split Bi 6p and W 5d.", "The remaining notes are on the crystal's structure and ground state.", "With spin–orbit coupling a gap in r²SCAN is usually too narrow, so it needn't be nearer the real one than the gap without."], "values": {"filled_shells": {"Bi 6s": {"electrons_per_atom": 1.8, "centre_eV": -7.96, "lower_mark_eV": -9.4, "upper_mark_eV": -0.8}, "Bi 6p": {"electrons_per_atom": 1.1, "centre_eV": -4.35, "lower_mark_eV": -5.4, "upper_mark_eV": -1.9}, "W 5d": {"electrons_per_atom": 3.1, "centre_eV": -4.16, "lower_mark_eV": -5.3, "upper_mark_eV": -2.8}, "Mo 4d": {"electrons_per_atom": 3.4, "centre_eV": -4.28, "lower_mark_eV": -5.3, "upper_mark_eV": -2.8}, "O 2p": {"electrons_per_atom": 4.8, "centre_eV": -2.61, "lower_mark_eV": -4.9, "upper_mark_eV": -0.9}}, "shares_within_0.3_eV_of_the_valence_band_top_percent": {"O 2p": 81, "Bi 6s": 15, "W 5d": 1, "Mo 4d": 1, "the rest": 2}, "shares_within_0.3_eV_of_the_conduction_band_bottom_percent": {"Mo 4d": 48, "O 2p": 23, "Bi 6p": 19, "W 5d": 5, "the rest": 6}, "shares_of_the_highest_filled_state_percent": {"O 2p": 80, "Bi 6s": 17, "the rest": 2}, "shares_of_the_lowest_empty_state_percent": {"Mo 4d": 47, "Bi 6p": 23, "O 2p": 19, "W 5d": 5, "the rest": 6}}, "structure": {"cell": {"a": 5.268, "c": 11.432}, "sites": [["Na", "2a", 0, 0, 0], ["Bi", "2c", 0, 0.5, 0.25], ["W", "2b", 0, 0, 0.5], ["Mo", "2d", 0, 0.5, 0.75], ["O", "8g", 0.148, 0.2399, 0.4128], ["O", "8g", 0.1559, 0.7392, 0.833]], "relaxed_in": "r²SCAN", "starting_structure": "a calculated one from the Open Quantum Materials Database"}, "ground_state": {"method": "r²SCAN", "program": "our DFT code", "energy_above_hull_meV_per_atom": 0, "magnetic_order": "none"}, "notes_on_the_results": {"notes": ["The remaining notes are on the crystal's structure and ground state.", "Without spin–orbit coupling, a wide gap in r²SCAN of an oxide of Bi is typically within about 10% of the measured edge of absorption."]}, "run_times": {"this_property": ["Our DFT code, r²SCAN single point with density of states (12 atoms, 6×6×6 k-mesh, 12×12×12 k-mesh for the density of states): 65 s on 16 vCPUs (Intel Xeon)."]}}